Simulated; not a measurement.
{"formula": "BiNbO4", "space_group": "Cmc2_1", "property": "Seebeck coefficient against doping and temperature", "of": {"carriers": "electrons"}, "method": {"name": "Boltzmann equation at a constant relaxation time, on r²SCAN's bands with spin–orbit coupling", "program": "The DFT code and BoltzTraP2 26.3.1"}, "notes": ["BoltzTraP2 interpolated the bands from 251 k-points that symmetry leaves distinct, and misses further points near the edges by about 1 meV.", "Each mass is that of one parabolic band with as many electrons and the same conductivity or Seebeck coefficient.", "The values without an axis are for grains of all orientations side by side.", "While one sign of carrier conducts, the coefficient depends on how the relaxation time changes with energy, and not on its length. The second set of values has scattering in proportion to the density of states, which in doped crystals missed measurements by more, nearly always falling short, and sometimes had the wrong sign.", "Doping only moves the Fermi level in the static crystal's bands, which is crude at 10²¹ per cm³. Phonon drag and polarons are left out, and whether the crystal can be so doped or so heated isn't calculated.", "The remaining notes are on the crystal's structure and ground state.", "With spin–orbit coupling a gap in r²SCAN is usually too narrow, so it needn't be nearer the real one than the gap without."], "caution": "Some of these results are doubtful; see the notes after them.", "values": {"net_doping_per_cm3": [1e+18, 1e+19, 1e+20, 1e+21], "seebeck_coefficient_microvolt_per_K": {"300 K": [-495, -300, -132, -25], "600 K": [-596, -399, -211, -73], "900 K": [-663, -465, -273, -124]}, "seebeck_coefficient_with_scattering_by_density_of_states_microvolt_per_K": {"300 K": [-429, -236, -74, 12], "600 K": [-525, -328, -144, -3], "900 K": [-584, -386, -194, -33]}, "seebeck_coefficient_by_axis_microvolt_per_K": {"a": {"300 K": [-501, -306, -139, -26], "600 K": [-603, -406, -217, -79], "900 K": [-671, -473, -281, -133]}, "b": {"300 K": [-469, -273, -97, -55], "600 K": [-562, -366, -181, -107], "900 K": [-650, -453, -267, -155]}, "c": {"300 K": [-497, -302, -134, -17], "600 K": [-594, -397, -208, -47], "900 K": [-648, -450, -256, -87]}}, "conductivity_over_relaxation_time_1e18_per_ohm_m_s": {"300 K": [0.03, 0.3, 2.8, 17], "600 K": [0.025, 0.25, 2.4, 15], "900 K": [0.02, 0.2, 1.9, 14]}, "conductivity_over_relaxation_time_by_axis_1e18_per_ohm_m_s": {"a": {"300 K": [0.052, 0.52, 5.0, 32], "600 K": [0.046, 0.46, 4.4, 30], "900 K": [0.038, 0.38, 3.7, 27]}, "b": {"300 K": [0.013, 0.13, 1.0, 3.7], "600 K": [0.0085, 0.084, 0.72, 3.9], "900 K": [0.0061, 0.06, 0.56, 3.9]}, "c": {"300 K": [0.026, 0.25, 2.4, 14], "600 K": [0.022, 0.22, 2.0, 12], "900 K": [0.017, 0.17, 1.6, 10]}}, "fermi_level_above_the_conduction_band_bottom_eV": {"300 K": [-0.08, -0.02, 0.06, 0.26], "600 K": [-0.23, -0.11, 0.02, 0.24], "900 K": [-0.41, -0.23, -0.04, 0.2]}, "conductivity_mass_in_electron_masses": {"300 K": [0.93, 0.94, 1.0, 1.7], "600 K": [1.1, 1.1, 1.2, 1.8], "900 K": [1.4, 1.4, 1.5, 2.0]}, "seebeck_mass_in_electron_masses": {"300 K": [1.0, 1.0, 1.1, 0.84], "600 K": [1.1, 1.1, 1.1, 1.3], "900 K": [1.2, 1.2, 1.3, 1.6]}, "highest_power_factor_over_relaxation_time_1e10_W_per_m_K2_s": {"300 K": 4.9, "600 K": 12, "900 K": 21}, "doping_at_that_power_factor_per_cm3": {"300 K": 1e+20, "600 K": 2e+20, "900 K": 1e+21}, "seebeck_coefficient_at_that_power_factor_microvolt_per_K": {"300 K": -122, "600 K": -155, "900 K": -124}, "gap_of_these_bands_eV": 2.61}, "structure": {"cell": {"a": 3.915, "b": 15.102, "c": 5.645}, "sites": [["Bi", "4a", 0, 0.1923, 0], ["Nb", "4a", 0, 0.4178, 0.0448], ["O", "4a", 0, 0.0933, 0.5827], ["O", "4a", 0, 0.3008, 0.2763], ["O", "4a", 0, 0.3242, 0.8064], ["O", "4a", 0, 0.4804, 0.3631]], "relaxed_in": "r²SCAN", "starting_structure": "a calculated one from the Open Quantum Materials Database"}, "ground_state": {"method": "r²SCAN", "program": "dft", "energy_above_hull_meV_per_atom": 25, "magnetic_order": "none"}, "notes_on_the_results": {"notes": ["The bands have a gap of 2.61 eV, against a gap of 2.76 eV without spin–orbit coupling.", "Within 0.3 eV of their bottom, the conduction bands have minima at the zone-boundary point k = (0, 1, 0) (one valley). Here k is in the reciprocal axes of the conventional cell. Valleys with a barrier of under 15 meV between them count as one.", "The highest power factor is sought among the dopings of 10¹⁷ to 10²¹ per cm³ that give the coefficient the carriers' own sign, and leave the Fermi level within 0.5 eV of the gap. At 900 K it is still rising at one of those limits.", "The remaining notes are on the crystal's structure and ground state.", "The crystal lies 25 meV per atom above another structure of this formula, a measured one (COD 1532718) in space group Pnna.", "Without spin–orbit coupling, a wide gap in r²SCAN of an oxide of Bi is typically within about 10% of the measured edge of absorption."], "on_the_method": {"known_error": "In our only tests with gaps over 1 eV in r²SCAN, on three oxides and TiCoSb, whose gaps reach 2.2 eV, it fell short of all 14 measured coefficients, typically by a third."}}, "run_times": {"this_property": ["r²SCAN+SOC single point with band energies, 3 runs (12 atoms, 48 k-points): from 17 s (bands at 51 k-points) to 44 s (bands at 184 k-points) on 16 vCPUs (AMD EPYC), summing to 78 s.", "BoltzTraP2, band interpolation and Boltzmann transport (12 atoms, 20 bands, 251 irreducible k-points): 11 s on 4 vCPUs (AMD EPYC).", "BoltzTraP2, band interpolation and search for valleys (12 atoms, 20 bands, 251 irreducible k-points): 4 s on 4 vCPUs (AMD EPYC).", "Together these used 22 vCPU-minutes."]}}